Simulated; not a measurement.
{"formula": "FePTe", "space_group": "P2_1/c", "property": "refractive index and optical absorption", "method": {"name": "r²SCAN by independent particles, moved to HSE06's gap, without excitons, local fields, phonons or spin–orbit coupling", "program": "dft", "known_error": "In our tests on 54 crystals with direct gaps over 1.2 eV, it missed the refractive index measured below the gap by 3% on average, while Abbe numbers were about a quarter too high, and absorption near the edge was often only half the measured."}, "notes": ["If p, d or f levels of Te form a band edge, spin–orbit coupling mixes them, which can brighten a weak or forbidden transition, though not one that parity forbids, and can shrink the spread between polarisations.", "The onsets share the error of HSE06's gap. In our tests on eight compounds of Cr, Fe, Co or Ni without moments, HSE06's gap was always wider than the measured one, by 0.5 to 2.3 eV, about as much as it lay above plain r²SCAN's.", "Coordinates of k are in the reciprocal axes of the conventional cell."], "caution": "Some of these results are doubtful; see the notes after them.", "values": {"refractive_index_at_long_wavelengths": 4.06, "electronic_permittivity": 16.5, "refractive_index_at_589_nm": 5.23, "refractive_index_at_589_nm_by_polarisation": {"at 13° from c": 5.06, "at 36° from a": 5.11, "along b": 5.58}, "birefringence_at_long_wavelengths": 0.193, "birefringence_at_589_nm": 0.516, "abbe_number": null, "onset_of_direct_absorption_at_1_per_μm_eV": 1.94, "onset_above_band_gap_eV": 0.2, "onset_of_direct_absorption_at_10_per_μm_eV": 2.04, "direct_absorption_at_589_nm_per_μm": 18, "efficiency_of_an_ideal_solar_cell_0.5_μm_thick_by_direct_absorption_percent": 21.9}, "structure": {"cell": {"a": 6.048, "b": 5.938, "c": 6.032, "beta": 113.32}, "sites": [["Fe", "4e", 0.2044, 0.0172, 0.2041], ["P", "4e", 0.139, 0.1459, 0.8376], ["Te", "4e", 0.3437, 0.6246, 0.1398]], "relaxed_in": "r²SCAN", "starting_structure": "a calculated one from the Alexandria database"}, "ground_state": {"method": "r²SCAN", "program": "dft", "energy_above_hull_meV_per_atom": 74, "magnetic_order": "none"}, "notes_on_the_results": {"notes": ["Every transition is moved up by 0.78 eV, which makes the least direct gap 1.86 eV, as in HSE06. The band gap in HSE06 is 1.74 eV, and without phonons nothing is absorbed between the two.", "The transition across r²SCAN's least direct gap, at the zone-boundary point k = (0.5, 0, 0), is weak: its Kane energy 2|p|²/m is 0.19 eV, as a mean over polarisations. The first transition at that point whose mean Kane energy is 1 eV or more lies 1.54 eV higher.", "Some polarisation reaches 1 per μm at 1.87 eV, and at 2.00 eV all of them do, a spread of 0.13 eV. The first polarisation lies at 15° from c and the last at 46° from a, 82° apart.", "Up to 9 eV, the mean ε₂, smoothed by 0.1 eV, has a peak of 29 at 4.0 eV.", "Light of 589 nm lies above the direct gap, so the index there is the real part of a complex one, which we haven't tested and which can change fast with the wavelength. The mean index rises by 0.0982 from 656 to 486 nm, for an Abbe number of 42.9, which doesn't count, since the crystal absorbs at or near those wavelengths.", "Sunlight (AM1.5G) offers 21.3 mA/cm² above the band gap of 1.74 eV, of which a film 500 nm thick on a mirror, with no reflection at its front, absorbs 16.6 by direct transitions. With only the radiative loss of a perfect absorber with that gap, a film's efficiency would be 21.9%.", "If this gap lies between the filled and the empty d levels of Fe, HSE06 may overstate it, since in pyrite it sets such levels over 1 eV farther apart than GW does (Zhang and Jiang, 2021, Front. Chem. 9, 747972). The onsets would then be too high, and the index too low.", "The remaining notes are on the crystal's structure and ground state.", "Without spin–orbit coupling, a narrow gap in r²SCAN of a compound of Sb, Te, Hg or Tl can be too wide as well as too narrow."]}, "run_times": {"this_property": ["HSE06 single point with band energies (12 atoms, 80 k-points, bands at 9 k-points): 30 s on 16 vCPUs (AMD EPYC).", "r²SCAN single point with independent-particle optics (12 atoms, 96 k-points, 135 bands, k·p interpolation between the k-points): 59 s on 4 vCPUs (AMD EPYC).", "r²SCAN single point with independent-particle optics (12 atoms, 96 k-points, 1 k-point for the optics, 37 empty bands): 27 s on 4 vCPUs (AMD EPYC).", "Together these used 14 vCPU-minutes."]}}